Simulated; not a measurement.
{"formula": "AgIrF5", "space_group": "C2/c", "property": "Mössbauer parameters", "of": {"nucleus": "193Ir"}, "method": {"name": "r²SCAN", "program": "dft", "known_error": "These runs use the DFT code's usual PAW data, as the ground state did."}, "notes": ["The hyperfine field rests on the calculated magnetic order, leaves out its orbital and dipolar parts, which can be as large, and isn't given as a value. It has hardly been tested at this nucleus, and may be several times off.", "Spin–orbit coupling is left out, which can move the gradients at and beside Ir. In our tests it moved some heavy elements' by next to nothing, and Bi's in Bi₂Se₃ by over half.", "The gradients are those of the magnetic state, whose order, uneven filling of the orbitals or slight distortion can give a site a gradient or an asymmetry that the structure's symmetry forbids.", "The gradient at Ir depends on how its open d shell is filled, which spin–orbit coupling, left out here, can change. In our tests on four salts of Fe with nearly degenerate d orbitals, the splittings were mostly 1.6 to 3 times too large.", "The remaining notes are on the crystal's structure and ground state.", "The magnetic orders were compared without spin–orbit coupling, which is strong on Ir, and can change which is lowest.", "r²SCAN can choose the wrong magnetic order, or give one to a crystal that really has none."], "caution": "The crystal's structure or ground state is in some doubt; see the notes after the results.", "values": {"sites": {"Ir": {"isomer_shift_mm_per_s": -1.96, "quadrupole_splitting_mm_per_s": -2.4, "Vzz_1e21_V_per_m2": -14.2, "asymmetry": 0.79, "Vzz_axis": "at 84° to its shortest bond (to F)", "contact_hyperfine_field_T": null}}}, "structure": {"cell": {"a": 8.687, "b": 6.869, "c": 7.46, "beta": 109.7}, "sites": [["Ag", "4e", 0, 0.478, 0.25], ["Ir", "4a", 0, 0, 0], ["F", "4e", 0, 0.1065, 0.25], ["F", "8f", 0.0686, 0.2631, 0.9772], ["F", "8f", 0.2217, 0.0839, 0.6223]], "relaxed_in": "r²SCAN", "starting_structure": "a calculated one from the Alexandria database"}, "ground_state": {"method": "r²SCAN", "program": "dft", "energy_above_hull_meV_per_atom": 22, "magnetic_order": "antiferromagnetic"}, "notes_on_the_results": {"notes": ["The parameters are for atoms at rest. Velocities are for the γ ray of 73 keV. The splitting has the sign of eQVzz, for the ground level's tabulated quadrupole moment Q of +751 mb (Stone, IAEA, INDC(NDS)-0833, 2021).", "At Ir the calculation gives a contact hyperfine field of size 40.4 T.", "By Löwdin's projections in the DFT code, Ir's d orbitals hold 6.74 electrons, and dxy + dx²−y² − (dxz + dyz)/2 − dz² is −0.54, with z along the axis of Vzz. These counts move charge from anions to cations, so they compare only between sites with like neighbours, and to about 0.03 electron. A positive imbalance makes Vzz more positive, but uneven p orbitals, which aren't counted, often outweigh it.", "The isomer shift is against Ir metal, from the density at the nucleus by a straight line that is fitted to the measured shifts of 7 sites. So few sites make the known error itself unsure, and five of them are complex ions, which we calculated in salts of our own choice.", "The remaining notes are on the crystal's structure and ground state.", "The crystal lies 22 meV per atom above another structure of this formula, one built by analogy with a form of AgGeF₅, in space group C2/c too but with its atoms arranged differently.", "Without a U, the gap in r²SCAN of a compound with moments on an open d shell can be several times too narrow.", "We don't give the band gap with spin–orbit coupling, which is in doubt."]}, "run_times": {"this_property": ["r²SCAN single point with electric field gradients (14 atoms, 192 k-points, spin-polarised): 3.0 min on 4 vCPUs (Intel Xeon).", "r²SCAN single point (14 atoms, 192 k-points, spin-polarised): 49 s on 16 vCPUs (AMD EPYC).", "Together these used 25 vCPU-minutes."]}}